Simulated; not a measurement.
{"formula": "C12H14N2O10U", "space_group": "P-1", "property": "electric field gradients and quadrupole couplings", "method": {"name": "r²SCAN+rVV10", "program": "dft", "known_error": "In our tests on 74 crystals, 83 quadrupole couplings of various elements lay typically 10% from the measured ones, and within 25% four times in five, though small ones can be far off."}, "notes": ["The gradients are for atoms at rest. Vzz is the tensor's principal value of largest size. A coupling is the size of eQVzz/h, for the isotope's tabulated quadrupole moment Q (Stone, IAEA, INDC(NDS)-0833, 2021). A site's number counts its element's sites in the structure's order. The gradients are calculated with harder PAW data than usual, which can change the gradients at elements other than U by about a tenth.", "Spin–orbit coupling is left out, which can move the gradients at and beside U. In our tests it moved some heavy elements' by next to nothing, and Bi's in Bi₂Se₃ by over half.", "Our tests had no ²H, and no ¹⁴N in a molecule. Where water or a CH₃, NH₃ or NH₄ group turns, a measured coupling is an average, and can be far smaller.", "The remaining notes are on the crystal's structure and ground state.", "The gap in r²SCAN+rVV10 is typically 20 to 30% too narrow, by our tests.", "With spin–orbit coupling a gap in r²SCAN+rVV10 is usually too narrow, so it needn't be nearer the real one than the gap without."], "caution": "Some of these results are doubtful; see the notes after them.", "structure": {"cell": {"a": 9.098, "b": 9.637, "c": 10.411, "alpha": 83.76, "beta": 64.99, "gamma": 85.32}, "sites": [["N", "2i", 0.0656, 0.2872, 0.4607], ["N", "2i", 0.3511, 0.4429, 0.1979], ["H", "2i", -0.0033, 0.0365, 0.2282], ["H", "2i", 0.0482, 0.4519, 0.7277], ["H", "2i", 0.097, 0.6319, 0.9973], ["H", "2i", 0.1091, 0.3772, 0.585], ["H", "2i", 0.0648, 0.4062, 0.0995], ["H", "2i", 0.1033, 0.2214, 0.9118], ["H", "2i", 0.1393, 0.7678, 0.8898], ["H", "2i", 0.1729, 0.7401, 0.3973], ["H", "2i", 0.18, 0.2777, 0.7471], ["H", "2i", 0.23, 0.8976, 0.5438], ["H", "2i", 0.2027, 0.4681, 0.1339], ["H", "2i", 0.3368, 0.4049, 0.7893], ["H", "2i", 0.366, 0.6052, 0.6079], ["H", "2i", 0.4792, 0.6163, 0.0873], ["U", "2i", 0.4213, 0.0409, 0.7803], ["C", "2i", 0.0146, 0.1075, 0.2938], ["C", "2i", 0.0791, 0.7681, 0.4987], ["C", "2i", 0.1109, 0.8563, 0.5799], ["C", "2i", 0.1668, 0.1622, 0.2514], ["C", "2i", 0.1857, 0.2545, 0.3376], ["C", "2i", 0.3058, 0.1179, 0.1211], ["C", "2i", 0.3341, 0.336, 0.2954], ["C", "2i", 0.4235, 0.1839, 0.4609], ["C", "2i", 0.4278, 0.481, 0.764], ["C", "2i", 0.436, 0.3129, 0.3655], ["C", "2i", 0.4451, 0.5918, 0.6627], ["C", "2i", 0.4693, 0.5314, 0.1676], ["O", "2i", 0.0525, 0.7059, 0.9489], ["O", "2i", 0.1066, 0.4917, 0.1119], ["O", "2i", 0.144, 0.4086, 0.6546], ["O", "2i", 0.1937, 0.2051, 0.819], ["O", "2i", 0.2744, 0.0769, 0.0252], ["O", "2i", 0.2839, 0.9115, 0.7924], ["O", "2i", 0.397, 0.0716, 0.4213], ["O", "2i", 0.4421, 0.1916, 0.572], ["O", "2i", 0.4322, 0.8432, 0.2288], ["O", "2i", 0.4477, 0.1222, 0.1147]], "relaxed_in": "r²SCAN+rVV10", "starting_structure": "a measured one from the Crystallography Open Database"}, "values": {"sites": {"N1": {"Vzz_1e21_V_per_m2": -8.89, "asymmetry": 0.24, "isotope": "14N", "quadrupole_coupling_size_MHz": 4.39, "highest_NQR_line_MHz": 3.56}, "N2": {"Vzz_1e21_V_per_m2": -8.37, "asymmetry": 0.2, "isotope": "14N", "quadrupole_coupling_size_MHz": 4.14, "highest_NQR_line_MHz": 3.31}, "H1": {"Vzz_1e21_V_per_m2": 2.69, "asymmetry": 0.03, "isotope": "2H", "quadrupole_coupling_size_MHz": 0.186, "highest_NQR_line_MHz": 0.141}, "H2": {"Vzz_1e21_V_per_m2": 3.28, "asymmetry": 0.12, "isotope": "2H", "quadrupole_coupling_size_MHz": 0.227, "highest_NQR_line_MHz": 0.177}, "H3": {"Vzz_1e21_V_per_m2": 3.03, "asymmetry": 0.13, "isotope": "2H", "quadrupole_coupling_size_MHz": 0.209, "highest_NQR_line_MHz": 0.164}, "H4": {"Vzz_1e21_V_per_m2": 3.03, "asymmetry": 0.13, "isotope": "2H", "quadrupole_coupling_size_MHz": 0.209, "highest_NQR_line_MHz": 0.164}, "H5": {"Vzz_1e21_V_per_m2": 3.44, "asymmetry": 0.11, "isotope": "2H", "quadrupole_coupling_size_MHz": 0.238, "highest_NQR_line_MHz": 0.184}, "H6": {"Vzz_1e21_V_per_m2": 3.01, "asymmetry": 0.14, "isotope": "2H", "quadrupole_coupling_size_MHz": 0.208, "highest_NQR_line_MHz": 0.163}, "H7": {"Vzz_1e21_V_per_m2": 3.73, "asymmetry": 0.11, "isotope": "2H", "quadrupole_coupling_size_MHz": 0.258, "highest_NQR_line_MHz": 0.2}, "H8": {"Vzz_1e21_V_per_m2": 2.64, "asymmetry": 0.07, "isotope": "2H", "quadrupole_coupling_size_MHz": 0.183, "highest_NQR_line_MHz": 0.14}, "H9": {"Vzz_1e21_V_per_m2": 2.3, "asymmetry": 0.17, "isotope": "2H", "quadrupole_coupling_size_MHz": 0.159, "highest_NQR_line_MHz": 0.126}, "H10": {"Vzz_1e21_V_per_m2": 2.7, "asymmetry": 0.06, "isotope": "2H", "quadrupole_coupling_size_MHz": 0.186, "highest_NQR_line_MHz": 0.143}, "H11": {"Vzz_1e21_V_per_m2": 2.62, "asymmetry": 0.15, "isotope": "2H", "quadrupole_coupling_size_MHz": 0.181, "highest_NQR_line_MHz": 0.143}, "H12": {"Vzz_1e21_V_per_m2": 2.75, "asymmetry": 0.05, "isotope": "2H", "quadrupole_coupling_size_MHz": 0.19, "highest_NQR_line_MHz": 0.145}, "H13": {"Vzz_1e21_V_per_m2": 2.69, "asymmetry": 0.03, "isotope": "2H", "quadrupole_coupling_size_MHz": 0.186, "highest_NQR_line_MHz": 0.141}, "H14": {"Vzz_1e21_V_per_m2": 2.67, "asymmetry": 0.08, "isotope": "2H", "quadrupole_coupling_size_MHz": 0.185, "highest_NQR_line_MHz": 0.142}, "U": {"Vzz_1e21_V_per_m2": 98.1, "asymmetry": 0.04, "Vzz_axis": "towards a neighbouring O"}, "C1": {"Vzz_1e21_V_per_m2": 4.83, "asymmetry": 0.11}, "C2": {"Vzz_1e21_V_per_m2": 4.2, "asymmetry": 0.52}, "C3": {"Vzz_1e21_V_per_m2": 3.98, "asymmetry": 0.09}, "C4": {"Vzz_1e21_V_per_m2": 2.6, "asymmetry": 0.49}, "C5": {"Vzz_1e21_V_per_m2": 3.38, "asymmetry": 0.31}, "C6": {"Vzz_1e21_V_per_m2": 4.72, "asymmetry": 0.25}, "C7": {"Vzz_1e21_V_per_m2": 3.19, "asymmetry": 0.35}, "C8": {"Vzz_1e21_V_per_m2": 4.74, "asymmetry": 0.27}, "C9": {"Vzz_1e21_V_per_m2": 3.93, "asymmetry": 0.06}, "C10": {"Vzz_1e21_V_per_m2": 2.67, "asymmetry": 0.46}, "C11": {"Vzz_1e21_V_per_m2": 4.71, "asymmetry": 0.11}, "C12": {"Vzz_1e21_V_per_m2": 3.98, "asymmetry": 0.57}, "O1": {"Vzz_1e21_V_per_m2": -12.6, "asymmetry": 0.87, "isotope": "17O", "quadrupole_coupling_size_MHz": 7.77, "highest_NQR_line_MHz": 2.1}, "O2": {"Vzz_1e21_V_per_m2": -11.6, "asymmetry": 0.94, "isotope": "17O", "quadrupole_coupling_size_MHz": 7.17, "highest_NQR_line_MHz": 1.91}, "O3": {"Vzz_1e21_V_per_m2": -11.7, "asymmetry": 0.9, "isotope": "17O", "quadrupole_coupling_size_MHz": 7.25, "highest_NQR_line_MHz": 1.95}, "O4": {"Vzz_1e21_V_per_m2": -12.1, "asymmetry": 0.62, "isotope": "17O", "quadrupole_coupling_size_MHz": 7.52, "highest_NQR_line_MHz": 2.12}, "O5": {"Vzz_1e21_V_per_m2": -12.3, "asymmetry": 0.62, "isotope": "17O", "quadrupole_coupling_size_MHz": 7.64, "highest_NQR_line_MHz": 2.15}, "O6": {"Vzz_1e21_V_per_m2": 1.2, "asymmetry": 0.31, "isotope": "17O", "quadrupole_coupling_size_MHz": 0.744, "highest_NQR_line_MHz": 0.219}, "O7": {"Vzz_1e21_V_per_m2": -12.0, "asymmetry": 0.72, "isotope": "17O", "quadrupole_coupling_size_MHz": 7.4, "highest_NQR_line_MHz": 2.05}, "O8": {"Vzz_1e21_V_per_m2": -12.5, "asymmetry": 0.54, "isotope": "17O", "quadrupole_coupling_size_MHz": 7.73, "highest_NQR_line_MHz": 2.21}, "O9": {"Vzz_1e21_V_per_m2": 0.67, "asymmetry": 0.86, "isotope": "17O", "quadrupole_coupling_size_MHz": 0.412, "highest_NQR_line_MHz": 0.112}, "O10": {"Vzz_1e21_V_per_m2": -12.3, "asymmetry": 0.67, "isotope": "17O", "quadrupole_coupling_size_MHz": 7.59, "highest_NQR_line_MHz": 2.12}}}, "ground_state": {"method": "r²SCAN+rVV10", "program": "dft", "energy_above_hull_meV_per_atom": 170, "magnetic_order": "none"}, "notes_on_the_results": {"notes": ["Where the asymmetry is near 1, Vzz's sign and axis say little.", "The remaining notes are on the crystal's structure and ground state.", "Its volume ends 5% smaller than in the measured structure from which it began. The calculation leaves out thermal and zero-point expansion.", "The ground state's band edges weren't searched for again with spin–orbit coupling, so its gap with that may be too wide."]}, "run_times": {"this_property": ["r²SCAN+rVV10 single point with electric field gradients (78 atoms, 48 k-points, 800 eV cutoff): 3.4 min on 16 vCPUs (AMD EPYC)."]}}